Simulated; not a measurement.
{"series": "CH3CH(CH3)CH2CH(CH3)CH3*, on the clean faces of conductors", "what_changes": "the face", "about": "These values are gathered from the members' own records, and the series may have further members that aren't given here. A pair of members is compared in the methods that have both. The methods disagree on it if two put it in opposite orders, each by more than any stated margin, and it's otherwise too close to tell if one is within that margin. Signs are counted likewise. A percentage is null where the mean size is within the margin. Agreement between methods doesn't show that they're right.", "quantities": [{"quantity": "the energy of CH3CH(CH3)CH2CH(CH3)CH3(g) → CH3CH(CH3)CH2CH(CH3)CH3*, in eV", "methods_and_checks": ["Plane-wave PAW DFT. rev-vdW-DF2 made the structures and vibrations, from starts that learned potentials proposed, and r²SCAN+rVV10, optB88-vdW and RPBE are single points on those structures. optB88-vdW is close kin to rev-vdW-DF2, so their agreement shows little, and RPBE has no dispersion, so it binds large fragments too weakly. A star marks what is adsorbed. Each fragment is alone in its cell on a clean face, where a film that grows is crowded and rough. Energies are electronic, with no zero-point energy unless they say so. Against 9 binding energies of H, O and small molecules on Ru, Rh and Ir, derived from measurements, the mean absolute error was 0.33 eV (29% of the mean size) in rev-vdW-DF2, 0.49 (43%) in r²SCAN+rVV10, 0.33 (29%) in optB88-vdW and 0.29 (25%) in RPBE. In rev-vdW-DF2, all of them were too strong. RPBE's error is mostly that of NH₃ and two alkanes, which it binds too weakly or not at all. In rev-vdW-DF2, 7 differences between them of over 0.2 eV (0.61 on average) were 25% off, and 100% had the right sign. So rev-vdW-DF2 missed our pass mark (0.2 eV and 25%, with differences under 50% off and 85% right in sign). Trends between faces are barely tested. No measured case had a halogen, a precursor or a large ligand, or was on Mo or a compound."], "members": [{"member": "Ru(0001)", "rev-vdW-DF2": -0.76, "r²SCAN+rVV10": -0.98, "optB88-vdW": -0.89, "RPBE": 0.56}, {"member": "Ru(10-11)", "rev-vdW-DF2": -0.8, "r²SCAN+rVV10": -1.06, "optB88-vdW": -0.9, "RPBE": 0.44}, {"member": "Ru(10-15)", "rev-vdW-DF2": -1.08, "r²SCAN+rVV10": -1.46, "optB88-vdW": -1.12, "RPBE": 0.29}], "agreement": {"margin": 0.05, "all methods but RPBE": {"on_each_member's_sign": {"agree": 3, "disagree": 0}, "on_each_pair's_order": {"agree": 2, "disagree": 0, "too_close_to_tell": 1}}, "all methods": {"on_each_member's_sign": {"agree": 0, "disagree": 3}, "on_each_pair's_order": {"agree": 2, "disagree": 0, "too_close_to_tell": 1}}, "r²SCAN+rVV10 against rev-vdW-DF2": {"on_each_member's_sign": {"agree": 3, "disagree": 0}, "on_each_pair's_order": {"agree": 2, "disagree": 0, "too_close_to_tell": 1}, "mean_difference": -0.287, "mean_absolute_difference_as_percent_of_the_mean_size": 32.6, "mean_absolute_difference_in_changes_between_members_as_percent_of_their_mean_size": 50.0}, "optB88-vdW against rev-vdW-DF2": {"on_each_member's_sign": {"agree": 3, "disagree": 0}, "on_each_pair's_order": {"agree": 2, "disagree": 0, "too_close_to_tell": 1}, "mean_difference": -0.09, "mean_absolute_difference_as_percent_of_the_mean_size": 10.2, "mean_absolute_difference_in_changes_between_members_as_percent_of_their_mean_size": 28.1}, "RPBE against rev-vdW-DF2": {"on_each_member's_sign": {"agree": 0, "disagree": 3}, "on_each_pair's_order": {"agree": 2, "disagree": 0, "too_close_to_tell": 1}, "mean_difference": 1.31, "mean_absolute_difference_as_percent_of_the_mean_size": 148.9, "mean_absolute_difference_in_changes_between_members_as_percent_of_their_mean_size": 40.6}}}]}